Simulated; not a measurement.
{"formula": "NaBa2AgH6", "space_group": "Fm-3m", "property": "band gap", "method": {"name": "HSE06, without phonons or spin–orbit coupling, but for the values that name the coupling", "program": "dft", "known_error": "In our tests on 80 compounds of Cu or Ag, HSE06 missed the measured gap by 0.35 eV on average, and was usually too narrow."}, "structure": {"cell": {"a": 8.369}, "sites": [["Na", "4a", 0, 0, 0], ["Ba", "8c", 0.25, 0.25, 0.25], ["Ag", "4b", 0.5, 0.5, 0.5], ["H", "24e", 0.26, 0, 0]], "relaxed_in": "r²SCAN", "starting_structure": "a calculated one from the Alexandria database"}, "values": {"band_gap_eV": 1.84, "gap_type": "direct", "valence_top_at": "X", "conduction_bottom_at": "X", "least_direct_gap_eV": 1.84, "band_gap_with_spin_orbit_eV": 1.84}, "ground_state": {"method": "r²SCAN", "program": "dft", "energy_above_hull_meV_per_atom": 48, "band_gap_eV": 1.41, "magnetic_order": "none"}, "notes_on_the_results": {"notes": ["Spin–orbit coupling doesn't change the gap in r²SCAN on this structure, and so is taken not to change HSE06's."]}, "run_times": {"this_property": ["HSE06 single point with band energies (10 atoms, 5×5×5 k-mesh, bands at 2 k-points): 29 s on 16 vCPUs (Intel Xeon).", "r²SCAN+SOC single point with band energies (10 atoms, 4×4×4 k-mesh, with a search for the band edges over many further k-points): 3 s on 16 vCPUs (AMD EPYC).", "Together these used 8.5 vCPU-minutes.", "Of these, the runs added for a study of the band edges with spin–orbit coupling (methods run: r²SCAN+SOC) used 48 vCPU-seconds.", "A calculation may also rest on runs that weren't added for it."]}}